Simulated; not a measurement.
{"formula": "ScHfCu6", "space_group": "Pmm2", "property": "optical response and colour of a metal", "method": {"name": "r²SCAN", "program": "dft", "known_error": "In our tests on 21 metals, its reflectance near 633 nm missed the measured one by 4 percentage points in the median, but by 19 to 28 in copper, TiN and AuAl₂, and in an earlier test by 38 in VN."}, "notes": ["The spectrum is that of independent particles, without local fields or spin–orbit coupling. The free electrons' damping isn't calculated, but taken as 0.1 eV. The transitions between bands are smeared by 0.1 eV, and their lifetimes, which would smooth peaks and dips, are left out.", "A reflectance is a flat surface's at normal incidence, and the colour is that of its mirror reflection in daylight. They and ε are means over polarisations. The film is free-standing and has that mean ε, and the sunlight is AM1.5G. The sphere is far smaller than the wavelength, and a value for a range is a mean over photon energy.", "r²SCAN puts the filled d bands of Cu too high, so any transitions from them begin too low, in a true metal by some tenths of an eV.", "The lowest plasmon is taken as the first energy at which ε₁ rises through zero with an ε₂ under 2, or under 5 if that zero is sharp. The strongest peak of energy loss can lie far higher. Over 8 eV ε₁ often grazes zero, so the plasmon can be many eV wide, and another zero could have counted. Its energy hasn't been tested against measurement."], "values": {"unscreened_plasma_energy_of_free_electrons_eV": 4.31, "least_unscreened_plasma_energy_over_polarisations_eV": 3.88, "polarisation_of_plasmon_and_onset": "along b", "lowest_plasmon_eV": 13.72, "interband_onset_eV": null, "reflectance_percent": {"450 nm": 48, "550 nm": 50, "633 nm": 54, "650 nm": 55}, "permittivity_at_633_nm": {"ε1": -0.57, "ε2": 13}, "interband_ε2": {"0.5 eV": 78, "0.75 eV": 41, "1 eV": 28, "1.25 eV": 19, "1.5 eV": 16, "2 eV": 13, "3 eV": 13, "5 eV": 11}, "plasmonic_quality_−ε1/ε2_at_633_nm": 0.04, "colour_CIELAB": {"L*": 76, "a*": 2, "b*": 3, "C*": 3}, "sunlight_absorbed_by_an_opaque_piece_percent": 40, "daylight_through_a_10_nm_film_percent": 32, "width_of_hyperbolic_range_eV": 0.0, "absorption_of_a_small_sphere_in_water_um2_per_um3": {"400 to 700 nm": 19, "700 to 1350 nm": 5.8}, "mean_interband_ε2_from_800_to_2500_nm": 32}, "structure": {"cell": {"a": 4.41, "b": 5.486, "c": 4.588}, "sites": [["Sc", "1a", 0, 0, 0], ["Hf", "1d", 0.5, 0.5, 0.2999], ["Cu", "1b", 0, 0.5, 0.9592], ["Cu", "1c", 0.5, 0, 0.3425], ["Cu", "2g", 0, 0.2578, 0.4927], ["Cu", "2h", 0.5, 0.2448, 0.8045]], "relaxed_in": "r²SCAN", "starting_structure": "a calculated one from the Open Quantum Materials Database"}, "ground_state": {"method": "r²SCAN", "program": "dft", "energy_above_hull_meV_per_atom": 33, "magnetic_order": "none"}, "notes_on_the_results": {"notes": ["The free electrons' plasma energy is 4.31 eV (3.9 along a, 5.0 along b and 3.9 along c). The plasmon is given for light polarised along b, where the crystal conducts best. That polarisation's ε₁ first rises through zero at 2.73 eV, but with an ε₂ of 8.2 that is too damped to count as a plasmon. The lowest zero that is sharp, or has little loss, is the plasmon at 13.72 eV.", "Up to 8 eV, the mean ε₂ of the transitions between bands has a local peak of 12 at 5.1 eV. For light polarised along b, the ε₂ of the transitions between bands is already over 1 at 0.3 eV, the lowest energy that is looked at, so no onset is given. A clear window, in which it stays under 1 just above the plasmon, is looked for only where the plasmon lies under 5 eV.", "At 633 nm, by axis, ε is 1.5 + 11i along a, −10 + 8.1i along b and 7.0 + 20i along c. Depending on the polarisation, it reflects 41% along a, 71% along b and 50% along c, a contrast of 30 points.", "The absorption of a small sphere of it in water has no strong, clear peak between 0.5 and 5 eV, but rises to 44 μm² per μm³ by 5 eV. The sphere's plasmon needs ε₁ near −3.5 and a small ε₂.", "From 1.20 eV to 5.04 eV, ε₁ is negative for one polarisation and positive for another. But to count as hyperbolic it has to be larger in size than ε₂ in both, and no such range is 0.05 eV wide. Within that stretch it comes nearest at 2.28 eV, where ε is 6.0 + 12i along a, −5.0 + 7.3i along b and 4.7 + 22i along c."]}, "run_times": {"this_property": ["r²SCAN single point with independent-particle optics (8 atoms, 500 k-points, 122 bands, k·p interpolation between the k-points): 2.3 min on 4 vCPUs (AMD EPYC)."]}}